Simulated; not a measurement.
{"formula": "Cs2PuI2Br4", "space_group": "I4/mmm", "property": "magnetic ground state among collinear orders", "method": {"name": "r²SCAN+rVV10", "program": "dft", "known_error": "On compounds of Ce, Yb and the actinides in our tests, it told rightly whether a magnet has a net moment or is an antiferromagnet in 29 of 41, and gave moments to 30 of 43 that have no magnetic order."}, "notes": ["The moments are spins alone, and a site's is that within a sphere whose radius is about 0.4 of its atom's shortest bond.", "The values with spin–orbit coupling rest on a further run, with no atom moved and the spins started along c. All the others leave it out. A small change in an actinide's spin doesn't show that the coupling matters little.", "A partly filled 5f shell has several states in r²SCAN, and a calculation can end in one that is up to 0.1 eV per atom above the lowest, with another gap and another ranking of the magnetic orders.", "The moments on plutonium are the spins alone, without the orbital moment, which opposes the spin and is usually as large or larger. The real moments on plutonium, and their order, may be quite different, or they may vanish.", "r²SCAN puts the filled 5f levels of plutonium too high and the empty ones too low, so the real gap may be much wider than r²SCAN's, as it was by 1.5 to 2 eV in our tests of three dioxides.", "With spin–orbit coupling a gap in r²SCAN+rVV10 is usually too narrow, so it needn't be nearer the real one than the gap without."], "caution": "Some of these results are doubtful; see the notes after them.", "values": {"magnetic_order": "antiferromagnetic", "kind_of_order_is_decided_in_this_method": true, "net_moment_μB_per_formula_unit": 0.0, "site_moments_μB": {"Pu": [4.3, -4.3], "I": [0.08, -0.08], "Br": [0.07, -0.07]}, "with_spin_orbit": {"sizes_of_spin_moments_μB": {"Pu": 4.1}}, "without_it_on_the_same_k_points": {"sizes_of_spin_moments_μB": {"Pu": 4.3}}, "list_of_orders": [{"order": "the ground state's order (spins opposed in all of the Pu–Pu pairs at 7.95 Å)", "energy_meV_per_magnetic_atom": -11.3}, {"order": "spins opposed in half of the Pu–Pu pairs at 7.95 Å", "energy_meV_per_magnetic_atom": -6.3}, {"order": "parallel spins", "energy_meV_per_magnetic_atom": 0}]}, "structure": {"cell": {"a": 7.966, "c": 11.219}, "sites": [["Cs", "4d", 0, 0.5, 0.25], ["Pu", "2a", 0, 0, 0], ["I", "4e", 0, 0, 0.2655], ["Br", "8h", 0.2438, 0.2438, 0]], "relaxed_in": "r²SCAN+rVV10", "starting_structure": "a calculated one from the Alexandria database"}, "ground_state": {"method": "r²SCAN+rVV10", "program": "dft", "energy_above_hull_meV_per_atom": 24}, "notes_on_the_results": {"notes": ["By their coarse meshes of k-points, the list's energies can be several meV off.", "Spins are opposed in all of the Pu–Pu pairs at 7.95 Å and in none at 7.97 Å. The spins form alternating (001) layers, 5.6 Å apart. With its spins parallel, the net moment is 4.00 μB per formula unit, which counts the spin outside the spheres too.", "This is the lowest state found from three collinear starts. The list's distances and energies, per Pu, are from rougher runs with fewer k-points, on the structure relaxed from parallel spins. With the two compared states relaxed and with the full k-points, this state lies 11.3 meV per Pu below parallel spins."]}}